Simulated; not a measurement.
{"formula": "GaSe", "space_group": "R3m", "property": "spontaneous polarisation and its reversal", "method": {"name": "r²SCAN+rVV10, by the Berry phase along a path from a relaxed non-polar structure, at 0 K", "program": "The DFT code, with our own scripts for that structure, the path, the branch and the barrier", "known_error": "No measurement tests this route's polarisation, but those of 22 ferroelectric phases were typically 28% from the measured ones in our tests."}, "notes": ["The reference was relaxed with its symmetry held, and is given with its own axes, origin and order of sites.", "The remaining notes are on the crystal's structure and ground state.", "The gap in r²SCAN+rVV10 is typically 20 to 30% too narrow, by our tests."], "caution": "Some of these results are doubtful; see the notes after them.", "values": {"spontaneous_polarisation_μC_per_cm2": null, "switching_barrier_upper_bound_meV_per_atom": 310, "polar_well_depth_upper_bound_meV_per_atom": 4.1, "ideal_switching_field_upper_bound_MV_per_cm": null, "polarisation_by_this_route_μC_per_cm2": 0, "reference_band_gap_eV": 1.28, "reference_energy_above_the_crystal_meV_per_atom": 4.1, "reference_structure": {"space_group": "R-3m", "cell": {"a": 3.765, "c": 24.049}, "sites": [["Ga", "6c", 0, 0, 0.0504], ["Se", "6c", 0, 0, 0.235]]}}, "structure": {"cell": {"a": 3.755, "c": 24.095}, "sites": [["Ga", "3a", 0, 0, 0], ["Ga", "3a", 0, 0, 0.1009], ["Se", "3a", 0, 0, 0.2853], ["Se", "3a", 0, 0, 0.4823]], "relaxed_in": "r²SCAN+rVV10", "starting_structure": "a calculated one from the Materials Project"}, "ground_state": {"method": "r²SCAN+rVV10", "program": "dft", "energy_above_hull_meV_per_atom": 0, "magnetic_order": "none"}, "notes_on_the_results": {"notes": ["The polarisation is given as this route's and not as the crystal's, since a path with a barrier of over 300 meV per atom doesn't show that a field could reverse the crystal.", "The polarisation by this route is under 0.3 μC/cm², which the calculation doesn't resolve, and is given as 0. The polarisation by this route is the change from the reference, a non-polar structure halfway to the reversed crystal, on the one branch that the Berry phase follows over 7 points of a path from there to the crystal, which are interpolated and not relaxed. It is the charge that this route carries, and one that moves other atoms, or turns whole molecules, can give another size or the opposite sign.", "The path has a hump, 40% of the way from the crystal to the reference. It may be far smaller or absent on a better path, and another route could be easier. Without the hump, the barrier would be the reference's own height.", "No switching field is given, since that needs a clear barrier, and a polarisation that is sizeable and grows steadily all along the path.", "The path has a gap at every point that was calculated."]}, "run_times": {"this_property": ["r²SCAN+rVV10 relaxation, 2 runs (4 atoms, 100 k-points): 18 s (3 steps) and 2.5 min (21 steps) on 4 vCPUs.", "r²SCAN+rVV10 relaxation (4 atoms, 400 k-points, 6 steps): 40 s on 16 vCPUs (AMD EPYC).", "r²SCAN+rVV10 single point with band energies, 2 runs (4 atoms, 100 k-points): 13 s (bands at 169 k-points) and 18 s (bands at 5 k-points) on 4 vCPUs.", "r²SCAN+rVV10 single point with Berry-phase polarisation, 7 runs (4 atoms, 9×9×9 k-mesh): 20 to 82 s each on 4 vCPUs, summing to 5.0 min.", "Together these used 44 vCPU-minutes."]}}